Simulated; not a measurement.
{"title": "Selective deposition: binding and first reactions of AlH₃(NMe₃) [trihydrido(trimethylamine)aluminium] on amorphous SiO₂ with 4.1 OH per nm²", "notation": "A star marks what is bound to the surface. NMe₃ is trimethylamine.", "series": [{"series": "Selective deposition: AlH₃(NMe₃) [trihydrido(trimethylamine)aluminium] on each surface", "what_changes": "the surface"}, {"series": "Selective deposition: each precursor on amorphous SiO₂ with 4.1 OH per nm²", "what_changes": "the precursor"}], "method": {"slab": "The slab was cut from a glass that the learned potential PET-MAD-S 1.6 quenched from the melt, and that r²SCAN+rVV10 relaxed to zero stress. Its lower part is held, and the cut bonds there are capped with H or OH. That potential chose which silanols to condense, and annealed the top, and r²SCAN+rVV10 then chose among several forms. For this record DFT relaxed all but the 34 held atoms of the slab's 101 (Si₂₉H₁₂O₆₀), in a periodic cell of 12.05 by 12.04 Å at 91° (1.45 nm²) that is 30 Å high.", "dft": "Plane-wave PAW DFT in our DFT code, with a cutoff of 540 eV (around which the plane waves fade out), the Γ point alone, Gaussian smearing of 0.01 eV and a dipole correction. Each gas is one molecule in a box, at the same cutoff. Structures were converged on r²SCAN+rVV10's own forces, to 0.03 eV/Å unless a doubt says otherwise, by our optimiser, in which a learned potential only chooses the next point. Each energy is then a single point with a search for lower electronic states, magnetic ones included. The values in HSE06-D3(BJ), optB88-vdW, rev-vdW-DF2 and ωB97M-V are such single points on r²SCAN+rVV10's structures, and not those methods' own minima or saddles. VASP 6.6.1 repeated r²SCAN+rVV10's single points, with its own PAW datasets and a cutoff of 600 eV.", "search_for_poses": "Poses of the whole molecule were proposed by the learned potential PET-MAD-S 1.6.0 and another learned potential, from 240 starts and by brief heating. DFT relaxed 6 of the lowest. The bound state is the lowest that stayed whole, of those and of the reactions' own starts, and a lower one may exist.", "search_for_reactions": "The sorts of reaction were chosen by rule, from the molecule's groups and the face's sites. Each was searched with the potential PET-MAD (PET-MAD-S 1.6, learned from r²SCAN without spin), with D3(BJ) added, from many docked starts at a few sites of each kind and from the lowest poses, by climbing from half-made bonds and by driving them. A second search with a learned potential proposed further paths. DFT followed the likeliest paths of the likeliest sorts, going by their tops and by how firmly their products are held. A product is its own path's, and a lower one may lie at another site. A saddle has a negative curvature in DFT, and was followed down on both sides. No barrier was searched for between the gas, the bound state and a path's own start. A lower path, or another reaction altogether, may exist.", "warnings": "The optimiser's points go through the program's interface for dynamics, which can warn of a trajectory's energy whenever the search jumps to an unrelated structure. A real change of electronic state at a given structure shows against its single point, and is then listed as a doubt.", "states": "All of these are r²SCAN+rVV10's, unless a key names another method. An atom's number is its place in the cell, and a bonded neighbour is any atom within about 1.3 times the sum of the covalent radii, which at a saddle can be a mere contact. Energies count from the surface before the step, with any arriving gas far away. An imaginary wavenumber is from DFT's curvature along a direction that the optimiser's model gave, so its size is a lower limit. A slab's gap and edges are those of the whole thin slab at its k-points, surface states and underside included, so they aren't the material's own. Where a molecule has no bound empty level, its LUMO is a state of its box. The dipole is the whole cell's, and is positive where its positive end is on top. Lists of vibrations hold the other atoms still, and so can give a smaller imaginary one. Positions are those of the molecule and the atoms that hold it, with the vacuum along +z."}, "known_errors": ["This method's transition states missed our check against measurements: r²SCAN+rVV10 put 18 of 19, mostly of small molecules on silicon and metals, lower against the gas than experiments do, and was off by 0.38 eV on average (76% of their mean size, or 3.7 decades in a rate at 250 °C), and rev-vdW-DF2 by 0.30 eV (59%). A second check judged r²SCAN+rVV10's mean errors by pass marks that we fixed beforehand. Its measurements are mostly of small molecules, and its desorptions mostly of weakly bound ones, near 200 K. The 55 free-energy barriers to desorption from metals were 22% off, mostly too high, which passes, but is no better than guessing one value for all (rev-vdW-DF2 was 30% off, mostly too low, and misses). Without Au and Ag r²SCAN+rVV10's error is 32%, which would miss. The 31 on bare oxides and graphite were 18% off, which passes (rev-vdW-DF2 was 29% off, and misses). The 20 prefactors of desorption were 1.5 decades off, mostly too high, which only just passes, but is no better than guessing one value for all. The 16 free-energy barriers to a first reaction on metals were 26% off, mostly too low, which misses (rev-vdW-DF2 was 26% off, mostly too low, and misses). The 14 free-energy barriers to a layer's decomposition on metals were 51% off, mostly too high, which misses, and is no better than guessing one value for all (rev-vdW-DF2 was 50% off, and misses). The worst was four times too high, in a perfect layer that left its fragments no free site, and 3 more layers gave no value. The 10 chances that a precursor reacts at a collision were 4.2 decades off, too high in 8, which misses, and is no better than guessing one value for all (rev-vdW-DF2 was 4.0 decades off, too high in 8, and misses). About half of those references are our estimates from the dose that saturates a face, whereas the calculation is for its best site. The 12 chances that H₂ or CH₄ reacts at a collision with a metal were 1.6 decades off, too high in 12, which passes (rev-vdW-DF2 was 1.0 decades off, too high in 10, and passes). The 43 full layers' densities were 27% off, which misses. On metals the outcome was right for 42 of 43 molecules that react on heating, and 18 of 27 that leave whole, which misses. Another 5 of its slowest cases hadn't ended. No rate was checked for a precursor of Mo, Ru or Hf, on a native oxide, or for any precursor on a layer.", "In r²SCAN+rVV10, 39 bound states moved by 0.02 eV on average (1% of the binding), and by 0.2 eV at most. The tops of 34 fastest reactions moved by 0.11 eV (11% of the barrier): four were lower by 0.1 to 0.5 eV, and three were higher, the worst by 0.8 and 1.2 eV. Once a slower reaction's top fell by 0.5 eV, which made it the fastest. Both searches share their potentials and their rules for sites, so they can miss the same path.", "Outside the rates, energies are electronic ones, extrapolated to no smearing, with no zero-point, thermal or entropy terms and no spin–orbit coupling. They hold for this slab and coverage, and the slab's size wasn't varied for this case.", "The face is one ideal slab, without steps, defects or impurities other than any that its description names, and it carries one such molecule in each cell.", "These are calculated steps on ideal slabs, and no forecast of whether or where a film grows, even where the methods agree. A rule that we built on such steps called 22 of 50 published cases of selective deposition rightly (44%), where always saying “no selectivity” gets 25.", "The SiO₂ slab isn't in its lowest form. The values here count from the slab as it was prepared, unless they say otherwise."], "doubts": ["This is one patch of 1.5 nm² of one glass, whose sites differ from each other and from other patches'. It has strained small rings, and hollows about 5 Å deep."], "binding": {"value": {"quantity": "adsorption energy, which is negative where it binds. With its sign turned it's the barrier to desorption, if none lies in the way of adsorption", "eV": {"r²SCAN+rVV10": -1.17, "HSE06-D3(BJ)": -1.29, "optB88-vdW": -1.37, "rev-vdW-DF2": -1.14, "ωB97M-V": -1.14, "r²SCAN+rVV10 in VASP": -1.19}, "agreement": "The slab's 5 methods with dispersion agree on the sign, and span 0.23 eV, or 20% of r²SCAN+rVV10's value."}, "relaxed_poses_above_the_lowest_in_r²SCAN+rVV10_eV": "0.00 (it reacted), 0.02, 0.02, 0.03, 0.05, 0.30. These are the relaxations' own energies, before any search for a lower magnetic state.", "held_by": "2 dihydrogen bonds between its H and the face's H", "shortest_distances_Å": {"its H to the face's H": 1.48}, "states": {"the surface alone": {"bonded_neighbours_Å": {"H93": "O92 0.96", "H101": "O100 0.96"}, "bader_charges_e": {"H93": 0.61, "H101": 0.62}, "gap_eV": {"r²SCAN+rVV10": 6.22, "HSE06-D3(BJ)": 7.34}, "band_edges_from_the_vacuum_eV": {"r²SCAN+rVV10": {"highest_filled": -8.15, "lowest_empty": -1.93}, "HSE06-D3(BJ)": {"highest_filled": -9.09, "lowest_empty": -1.75}}, "dipole_e_Å": -0.49}, "the free molecule": {"bonded_neighbours_Å": {"Al102": "H104 1.60, H105 1.60, H103 1.60, N107 2.04", "H104": "Al102 1.60"}, "bader_charges_e": {"Al102": 2.32, "H104": -0.78}, "homo_lumo_gap_eV": {"r²SCAN+rVV10": 6.04, "HSE06-D3(BJ)": 6.26}}, "the bound molecule": {"bonded_neighbours_Å": {"H93": "O92 0.98", "H101": "O100 0.99", "Al102": "H105 1.59, H103 1.62, H104 1.62, N107 1.99", "H104": "Al102 1.62"}, "bader_charges_e": {"H93": 0.61, "H101": 0.61, "Al102": 2.34, "H104": -0.74, "sum over the atoms from the gas": 0.13}, "gap_eV": {"r²SCAN+rVV10": 5.41, "HSE06-D3(BJ)": 6.18}, "dipole_e_Å": -0.57}}, "vibrations": {"method": "r²SCAN+rVV10, harmonic, with imaginary wavenumbers written as negative", "moving_atoms": "C3H12AlN", "zero_point_energy_less_the_reactants_eV": 0.07, "wavenumbers_per_cm": [3140, 3132, 3129, 3123, 3117, 3100, 3033, 3030, 3016, 1912, 1822, 1764, 1510, 1510, 1505, 1480, 1478, 1477, 1475, 1437, 1431, 1269, 1267, 1263, 1118, 1114, 1070, 1009, 1003, 876, 849, 820, 751, 655, 570, 545, 419, 413, 333, 312, 308, 296, 248, 228, 223, 107, 105, 71, 57, 45, 28]}, "positions_Å": "O92 -0.95 0.84 15.88; H93 0.03 0.77 15.87; O100 -0.96 5.34 15.83; H101 -0.25 4.66 15.77; Al102 1.54 2.70 16.46; H103 1.60 1.20 15.85; H104 0.86 3.74 15.42; H105 1.15 2.87 17.99; C106 3.60 4.65 16.85; N107 3.45 3.26 16.37; C108 3.94 3.17 14.97; C109 4.23 2.34 17.24; H110 3.02 5.31 16.21; H111 3.22 4.71 17.87; H112 4.65 4.94 16.83; H113 3.32 3.81 14.34; H114 4.98 3.50 14.92; H115 3.87 2.14 14.62; H116 5.28 2.61 17.22; H117 3.83 2.40 18.25; H118 4.12 1.32 16.86"}, "reactions": [{"sort": "exchange of its H with the face's O–H", "equation": "O–H* + AlH₃(NMe₃) → O–AlH₂(NMe₃)* + H₂", "reacting_bonds": {"where_the_path's_search_began": "at an OH bonded to one Si, with that group's own hydrogen", "bonds_to_form": ["H93–H103", "Al102–O92"], "bonds_to_break": ["O92–H93", "Al102–H103"]}, "outcome": "One saddle was found on the path.", "values": [{"quantity": "barrier, from the bound molecule to the highest saddle", "eV": {"r²SCAN+rVV10": 0.42, "HSE06-D3(BJ)": 0.52, "optB88-vdW": 0.47, "rev-vdW-DF2": 0.45, "ωB97M-V": 0.57, "r²SCAN+rVV10 in VASP": 0.42}, "agreement": "The slab's 5 methods with dispersion span 0.15 eV, or 36% of r²SCAN+rVV10's value."}, {"quantity": "energy of the highest saddle, from the reactants apart", "eV": {"r²SCAN+rVV10": -0.75, "HSE06-D3(BJ)": -0.76, "optB88-vdW": -0.9, "rev-vdW-DF2": -0.7, "ωB97M-V": -0.58, "r²SCAN+rVV10 in VASP": -0.77}, "agreement": "The slab's 5 methods with dispersion agree on the sign, and span 0.32 eV, or 43% of r²SCAN+rVV10's value."}, {"quantity": "reaction energy with all the products on the surface, from the reactants apart", "eV": {"r²SCAN+rVV10": -2.34, "HSE06-D3(BJ)": -2.33, "optB88-vdW": -2.55, "rev-vdW-DF2": -2.3, "ωB97M-V": -2.3, "r²SCAN+rVV10 in VASP": -2.36}, "agreement": "The slab's 5 methods with dispersion agree on the sign, and span 0.25 eV, or 11% of r²SCAN+rVV10's value."}, {"quantity": "reaction energy with the by-product in the gas, from the reactants apart", "eV": {"r²SCAN+rVV10": -2.27, "HSE06-D3(BJ)": -2.25, "optB88-vdW": -2.45, "rev-vdW-DF2": -2.23, "ωB97M-V": -2.21, "r²SCAN+rVV10 in VASP": -2.29}, "agreement": "The slab's 5 methods with dispersion agree on the sign, and span 0.24 eV, or 11% of r²SCAN+rVV10's value."}, {"quantity": "desorption energy of the by-product, which includes the surface's relaxation afterwards, with no barrier searched for", "eV": {"r²SCAN+rVV10": 0.07, "HSE06-D3(BJ)": 0.09, "optB88-vdW": 0.1, "rev-vdW-DF2": 0.07, "ωB97M-V": 0.08, "r²SCAN+rVV10 in VASP": 0.07}, "agreement": "The slab's 5 methods with dispersion agree on the sign, and span 0.03 eV, about a value near zero."}], "states": [{"state": "the path's start", "is": "a minimum", "energy_eV": -1.17, "lengths_Å": {"H93–H103": 1.63, "Al102–O92": 3.15, "O92–H93": 0.98, "Al102–H103": 1.62}, "bonded_neighbours_Å": {"O92": "H93 0.98, Si71 1.61", "H93": "O92 0.98", "Al102": "H105 1.59, H103 1.62, H104 1.62, N107 1.99", "H103": "Al102 1.62"}, "bader_charges_e": {"O92": -1.47, "H93": 0.61, "Al102": 2.34, "H103": -0.75, "sum over the atoms from the gas": 0.13}, "gap_eV": {"r²SCAN+rVV10": 5.4, "HSE06-D3(BJ)": 6.17}, "dipole_e_Å": -0.57}, {"state": "the saddle", "is": "a saddle", "energy_eV": -0.75, "lengths_Å": {"H93–H103": 1.06, "Al102–O92": 2.05, "O92–H93": 1.19, "Al102–H103": 1.77}, "angles_deg": {"O92–H93–H103": 151, "Al102–H103–H93": 77, "H93–O92–Al102": 63, "H103–Al102–O92": 69}, "imaginary_wavenumber_per_cm": 896, "bonded_neighbours_Å": {"O92": "H93 1.19, Si71 1.61, Al102 2.05", "H93": "O92 1.19, Al102 1.84", "Al102": "H105 1.58, H104 1.62, H103 1.77, H93 1.84, O92 2.05, N107 2.07", "H103": "Al102 1.77"}, "bader_charges_e": {"O92": -1.55, "H93": 0.44, "Al102": 2.4, "H103": -0.57}, "gap_eV": {"r²SCAN+rVV10": 5.31, "HSE06-D3(BJ)": 6.11}, "dipole_e_Å": -0.56}, {"state": "the path's end", "is": "a minimum", "energy_eV": -2.34, "lengths_Å": {"H93–H103": 0.74, "Al102–O92": 1.73, "O92–H93": 2.8, "Al102–H103": 4.43}, "bonded_neighbours_Å": {"O92": "Si71 1.59, Al102 1.73", "H93": "H103 0.74", "Al102": "H105 1.58, H104 1.62, O92 1.73, N107 2.00", "H103": "H93 0.74"}, "bader_charges_e": {"O92": -1.69, "H93": 0.0, "Al102": 2.43, "H103": 0.0}, "gap_eV": {"r²SCAN+rVV10": 5.53, "HSE06-D3(BJ)": 6.34}, "dipole_e_Å": -0.27}, {"state": "the surface after the step", "is": "a minimum", "lengths_Å": {"Al102–O92": 1.73}, "bonded_neighbours_Å": {"O92": "Si71 1.59, Al102 1.73", "Al102": "H105 1.58, H104 1.62, O92 1.73, N107 2.00"}, "bader_charges_e": {"O92": -1.69, "Al102": 2.43}, "gap_eV": {"r²SCAN+rVV10": 5.49, "HSE06-D3(BJ)": 6.3}, "band_edges_from_the_vacuum_eV": {"r²SCAN+rVV10": {"highest_filled": -7.15, "lowest_empty": -1.66}, "HSE06-D3(BJ)": {"highest_filled": -7.73, "lowest_empty": -1.43}}, "dipole_e_Å": -0.29}, {"state": "the leaving gas", "is": "a molecule of H₂", "lengths_Å": {"H93–H103": 0.74}, "bonded_neighbours_Å": {"H93": "H103 0.74", "H103": "H93 0.74"}, "bader_charges_e": {"H93": 0.0, "H103": 0.0}, "homo_lumo_gap_eV": {"r²SCAN+rVV10": 10.91, "HSE06-D3(BJ)": 11.49}}], "vibrations_at_its_top": {"method": "r²SCAN+rVV10, harmonic, with imaginary wavenumbers written as negative", "moving_atoms": "C3H13AlNO", "zero_point_energy_less_the_reactants_eV": -0.01, "wavenumbers_per_cm": [3144, 3133, 3128, 3109, 3104, 3095, 3021, 3017, 3013, 1926, 1840, 1785, 1709, 1511, 1504, 1503, 1480, 1479, 1474, 1473, 1432, 1427, 1269, 1268, 1255, 1229, 1121, 1118, 1101, 1066, 1015, 1011, 861, 812, 802, 746, 702, 590, 508, 445, 424, 413, 329, 317, 314, 297, 276, 247, 239, 219, 133, 123, 105, 67, 47, 38, -875]}, "positions_Å": {"the saddle": "Si71 10.35 0.74 14.50; O92 11.37 0.89 15.74; H93 12.47 0.45 15.63; Al102 12.91 2.08 16.37; H103 13.51 0.55 15.73; H104 12.57 3.30 15.37; H105 12.60 2.13 17.92; C106 14.95 3.95 17.14; N107 14.90 2.62 16.49; C108 15.53 2.73 15.15; C109 15.67 1.65 17.30; H110 14.40 4.67 16.54; H111 14.49 3.88 18.13; H112 15.99 4.29 17.24; H113 14.96 3.43 14.54; H114 16.56 3.06 15.25; H115 15.52 1.75 14.68; H116 16.71 1.98 17.40; H117 15.21 1.57 18.29; H118 15.65 0.68 16.81", "the surface after the step": "Si71 10.36 0.73 14.52; O92 11.30 0.92 15.78; Al102 12.06 1.94 16.95; H104 12.35 3.43 16.39; H105 11.56 1.79 18.45; C106 14.66 1.98 18.14; N107 13.97 1.33 17.00; C108 14.65 1.71 15.74; C109 14.01 -0.14 17.16; H110 14.59 3.06 18.03; H111 14.18 1.68 19.07; H112 15.71 1.69 18.15; H113 14.67 2.79 15.66; H114 15.67 1.32 15.72; H115 14.09 1.30 14.90; H116 15.05 -0.49 17.20; H117 13.49 -0.42 18.08; H118 13.50 -0.61 16.32"}}, {"sort": "loss of its NMe₃ to the gas", "equation": "AlH₃(NMe₃) → AlH₃* + NMe₃", "reacting_bonds": {"where_the_path's_search_began": "at an OH bonded to one Si", "bonds_to_form": ["Al102–O92"], "bonds_to_break": ["Al102–N107"]}, "outcome": "One saddle was found on the path.", "doubts": ["Some of these results are doubtful; see the notes after them."], "values": [{"quantity": "barrier, from the bound molecule to the highest saddle", "eV": {"r²SCAN+rVV10": 0.93, "HSE06-D3(BJ)": 0.91, "optB88-vdW": 0.86, "rev-vdW-DF2": 0.9, "ωB97M-V": 0.88, "r²SCAN+rVV10 in VASP": 0.94}, "agreement": "The slab's 5 methods with dispersion span 0.07 eV, or 8% of r²SCAN+rVV10's value."}, {"quantity": "energy of the highest saddle, from the reactants apart", "eV": {"r²SCAN+rVV10": -0.24, "HSE06-D3(BJ)": -0.38, "optB88-vdW": -0.51, "rev-vdW-DF2": -0.24, "ωB97M-V": -0.26, "r²SCAN+rVV10 in VASP": -0.26}, "agreement": "The slab's 5 methods with dispersion agree on the sign, and span 0.27 eV, or 112% of r²SCAN+rVV10's value."}, {"quantity": "reaction energy with all the products on the surface, from the reactants apart", "eV": {"r²SCAN+rVV10": -0.3, "HSE06-D3(BJ)": -0.42, "optB88-vdW": -0.56, "rev-vdW-DF2": -0.28, "ωB97M-V": -0.33, "r²SCAN+rVV10 in VASP": -0.32}, "agreement": "The slab's 5 methods with dispersion agree on the sign, and span 0.28 eV, or 93% of r²SCAN+rVV10's value."}, {"quantity": "reaction energy with the by-product in the gas, from the reactants apart", "eV": {"r²SCAN+rVV10": 0.27, "HSE06-D3(BJ)": 0.19, "optB88-vdW": 0.18, "rev-vdW-DF2": 0.24, "ωB97M-V": 0.3, "r²SCAN+rVV10 in VASP": 0.27}, "agreement": "The slab's 5 methods with dispersion agree on the sign, and span 0.12 eV, or 44% of r²SCAN+rVV10's value."}, {"quantity": "desorption energy of the by-product, which includes the surface's relaxation afterwards, with no barrier searched for", "eV": {"r²SCAN+rVV10": 0.58, "HSE06-D3(BJ)": 0.62, "optB88-vdW": 0.74, "rev-vdW-DF2": 0.52, "ωB97M-V": 0.63, "r²SCAN+rVV10 in VASP": 0.59}, "agreement": "The slab's 5 methods with dispersion agree on the sign, and span 0.22 eV, or 38% of r²SCAN+rVV10's value."}], "states": [{"state": "the saddle", "is": "a saddle", "energy_eV": -0.24, "lengths_Å": {"Al102–O92": 1.98, "Al102–N107": 3.65}, "angles_deg": {"N107–Al102–O92": 167}, "imaginary_wavenumber_per_cm": 59, "bonded_neighbours_Å": {"O92": "H93 0.96, Si71 1.68, Al102 1.98", "Al102": "H105 1.58, H104 1.59, H103 1.61, O92 1.98", "N107": "C109 1.45, C108 1.45, C106 1.46"}, "bader_charges_e": {"O92": -1.51, "Al102": 2.35, "N107": -1.04}, "gap_eV": {"r²SCAN+rVV10": 3.18, "HSE06-D3(BJ)": 4.07}, "dipole_e_Å": -0.67}, {"state": "the path's end", "is": "a minimum", "energy_eV": -0.3, "lengths_Å": {"Al102–O92": 1.97, "Al102–N107": 4.17}, "bonded_neighbours_Å": {"O92": "H93 0.96, Si71 1.68, Al102 1.97", "Al102": "H105 1.59, H104 1.59, H103 1.61, O92 1.97", "N107": "C109 1.45, C106 1.45, C108 1.45"}, "bader_charges_e": {"O92": -1.51, "Al102": 2.35, "N107": -1.03}, "gap_eV": {"r²SCAN+rVV10": 3.25, "HSE06-D3(BJ)": 4.14}, "dipole_e_Å": -0.66}, {"state": "the surface after the step", "is": "a minimum", "lengths_Å": {"Al102–O92": 1.96}, "bonded_neighbours_Å": {"O92": "H93 0.96, Si71 1.68, Al102 1.96", "Al102": "H105 1.58, H104 1.59, H103 1.62, O92 1.96"}, "bader_charges_e": {"O92": -1.51, "Al102": 2.35}, "gap_eV": {"r²SCAN+rVV10": 5.32, "HSE06-D3(BJ)": 6.09}, "band_edges_from_the_vacuum_eV": {"r²SCAN+rVV10": {"highest_filled": -7.53, "lowest_empty": -2.21}, "HSE06-D3(BJ)": {"highest_filled": -8.09, "lowest_empty": -2.0}}, "dipole_e_Å": -0.75}], "notes_on_the_results": {"doubts": ["At the saddle none of the step's own bonds is clearly forming or breaking: each is either well beyond a bond's length or little changed by the unstable mode, in which H115 moves most. So it's either a very loose saddle or that of another motion on the way, such as a group's turning. Values that rest on it are this path's, and a better path may lie lower."]}}], "other_sorts_that_were_searched": [{"sort": "a reaction in which the face's O–Si bond parts", "equation": "AlH₃(NMe₃) → AlC₃H₁₁N* + H*", "outcome": "A proposed pose had this reaction, but DFT found no way to it from the gas."}], "rates": {"about": "Rates are by transition-state theory, from each named method's energies on r²SCAN+rVV10's structures, with a value for each temperature. The spread is the range of the methods' logarithms. rev-vdW-DF2 and optB88-vdW are close kin, so their agreement shows little. Gases are ideal, with their translation, rigid rotation, symmetry number and spin. Calculated vibrations are r²SCAN+rVV10's harmonic ones, of the whole molecule and of the surface's light atoms that it engages. A small imaginary one counts as real, and any under 50 cm⁻¹ is raised to that. Every site is taken to cover 0.2 nm², to match the calculated one, to ignore its neighbours and to trap each molecule that strikes it while it's empty. Desorption follows from that by detailed balance. “At once” marks a constant over kT/h, about 10¹³ s⁻¹, where this theory fails and no spread is given. A reaction's rate is how fast an unreacted site is converted for good, if that were its only reaction. A product can fall back until its by-product leaves, or until a further step uses it up, which is assumed to take a second. Only the time that a site spends unreacted is counted, so a rate can exceed that step's. The rate includes the wait for a molecule, so it can't exceed the collisions, and methods that all reach that limit may still differ on the barrier. Tunnelling, other conformers and a weakly bound molecule's free gliding are left out, so the spread isn't the whole error. These are single steps on an ideal face, and not rates of growth.", "celsius": [150, 250, 350, 450], "gas_pressure_Pa": 10, "log10_collisions_with_a_site_per_second": [4.4, 4.4, 4.3, 4.3], "the_whole_molecule": {"vibrations": "calculated", "entropy_of_adsorption_J_per_mol_K_at_250_C_and_1_bar": -165, "desorption": {"log10_prefactor_per_second_at_250_C": 16.8, "arrhenius_activation_energy_eV_at_250_C": {"r²SCAN+rVV10": 1.04, "rev-vdW-DF2": 1.01, "optB88-vdW": 1.24, "HSE06-D3(BJ)": 1.16, "ωB97M-V": 1.01}, "log10_rate_constant_per_second": {"r²SCAN+rVV10": [4.4, 6.8, 8.4, 9.5], "rev-vdW-DF2": [4.8, 7.1, 8.6, 9.7], "optB88-vdW": [2.0, 4.9, 6.8, 8.1], "HSE06-D3(BJ)": [3.0, 5.7, 7.4, 8.7], "ωB97M-V": [4.8, 7.1, 8.6, 9.7], "spread": [2.8, 2.2, 1.8, 1.6]}}, "log10_share_of_sites_taken_if_it_did_not_react": {"r²SCAN+rVV10": [-0.3, -2.4, -4.0, -5.2], "rev-vdW-DF2": [-0.5, -2.7, -4.3, -5.4], "optB88-vdW": [0.0, -0.6, -2.4, -3.8], "HSE06-D3(BJ)": [0.0, -1.3, -3.1, -4.4], "ωB97M-V": [-0.5, -2.7, -4.3, -5.4], "spread": [0.5, 2.1, 1.9, 1.6]}}, "reactions": [{"equation": "O–H* + AlH₃(NMe₃) → O–AlH₂(NMe₃)* + H₂", "vibrations": "calculated", "over_its_transition_state_from_the_bound_molecule": {"log10_prefactor_per_second_at_250_C": 11.8, "arrhenius_activation_energy_eV_at_250_C": {"r²SCAN+rVV10": 0.33, "rev-vdW-DF2": 0.35, "optB88-vdW": 0.38, "HSE06-D3(BJ)": 0.43, "ωB97M-V": 0.47}, "log10_rate_constant_per_second": {"r²SCAN+rVV10": [7.9, 8.6, 9.1, 9.5], "rev-vdW-DF2": [7.6, 8.4, 8.9, 9.3], "optB88-vdW": [7.3, 8.1, 8.7, 9.1], "HSE06-D3(BJ)": [6.7, 7.7, 8.3, 8.8], "ωB97M-V": [6.2, 7.2, 8.0, 8.5], "spread": [1.7, 1.4, 1.1, 1.0]}}, "log10_reverse_rate_constant_per_second": {"r²SCAN+rVV10": [-8.8, -5.3, -2.9, -1.1], "rev-vdW-DF2": [-8.9, -5.4, -2.9, -1.2], "optB88-vdW": [-9.5, -5.8, -3.3, -1.6], "HSE06-D3(BJ)": [-8.5, -5.0, -2.7, -1.0], "ωB97M-V": [-10.3, -6.5, -3.9, -2.0], "spread": [1.8, 1.5, 1.2, 1.0]}, "desorption_of_its_by_product": {"log10_prefactor_per_second_at_250_C": 12.5, "arrhenius_activation_energy_eV_at_250_C": {"optB88-vdW": 0.01}, "log10_rate_constant_per_second": {"r²SCAN+rVV10": [12.8, 12.7, 12.7, 12.6], "rev-vdW-DF2": [12.7, 12.7, 12.6, 12.6], "optB88-vdW": [12.4, 12.4, 12.4, 12.4], "HSE06-D3(BJ)": [12.6, 12.6, 12.5, 12.5], "ωB97M-V": [12.6, 12.6, 12.5, 12.5], "spread": [0.4, 0.3, 0.3, 0.2]}}, "log10_chance_that_a_colliding_molecule_reacts_before_it_leaves": {"r²SCAN+rVV10": [0.0, 0.0, -0.1, -0.3], "rev-vdW-DF2": [0.0, 0.0, -0.2, -0.5], "optB88-vdW": [0.0, 0.0, 0.0, 0.0], "HSE06-D3(BJ)": [0.0, 0.0, -0.1, -0.3], "ωB97M-V": [0.0, -0.2, -0.7, -1.3], "spread": [0.0, 0.2, 0.7, 1.3]}, "log10_rate_per_site_per_second_if_it_were_the_only_reaction": {"r²SCAN+rVV10": [4.4, 4.4, 4.3, 4.0], "rev-vdW-DF2": [4.4, 4.4, 4.2, 3.8], "optB88-vdW": [4.4, 4.4, 4.3, 4.3], "HSE06-D3(BJ)": [4.4, 4.4, 4.3, 4.1], "ωB97M-V": [4.4, 4.2, 3.6, 3.1], "spread": [0.0, 0.2, 0.7, 1.2]}}, {"equation": "AlH₃(NMe₃) → AlH₃* + NMe₃", "vibrations": "calculated", "over_its_transition_state_from_the_bound_molecule": {"log10_prefactor_per_second_at_250_C": 13.2, "log10_rate_constant_per_second": {"r²SCAN+rVV10": [2.6, 4.6, 6.0, 7.0], "rev-vdW-DF2": [2.9, 4.9, 6.2, 7.2], "optB88-vdW": [3.4, 5.3, 6.5, 7.5], "HSE06-D3(BJ)": [2.9, 4.8, 6.2, 7.1], "ωB97M-V": [3.2, 5.1, 6.4, 7.3], "spread": [0.8, 0.7, 0.5, 0.5]}}, "log10_rate_per_site_per_second_if_it_were_the_only_reaction": {"r²SCAN+rVV10": [0.8, 1.6, 1.7, 1.7], "rev-vdW-DF2": [1.4, 1.8, 1.8, 1.7], "optB88-vdW": [-0.1, 2.5, 2.7, 2.8], "HSE06-D3(BJ)": [0.7, 2.4, 2.5, 2.5], "ωB97M-V": [0.7, 1.4, 1.6, 1.7], "spread": [1.5, 1.1, 1.1, 1.1]}}]}, "run_times": ["relaxations with a learned potential, and not DFT, 2 runs (118 atoms): 3 to 60 s each on one shared H100.", "anneals by molecular dynamics, and relaxations with a learned potential, and not DFT, 4 runs (105 to 118 atoms): 11 to 61 s each on one shared H100.", "search for poses with the learned potential PET-MAD-S 1.6.0 and D3 (118 atoms): 1,759 s on 16 vCPUs (AMD EPYC).", "r²SCAN+rVV10 relaxation in our DFT code, with the learned potential PET-MAD choosing the steps, 14 runs (101 to 118 atoms): 33 to 254 s each on 16 vCPUs (AMD EPYC, Intel Xeon).", "r²SCAN+rVV10 single point in our DFT code, with a search for lower electronic states, 15 runs (101 to 118 atoms): 43 to 219 s each on 16 vCPUs (AMD EPYC, Intel Xeon).", "r²SCAN+rVV10 relaxation of a molecule in our DFT code, with the learned potential PET-MAD choosing the steps, 3 runs (2 to 17 atoms): 21 to 101 s each on 8 vCPUs (AMD EPYC, Intel Xeon).", "r²SCAN+rVV10 single point of a molecule in our DFT code, with a search for lower electronic states, 3 runs (2 to 17 atoms): 28 to 95 s each on 8 vCPUs (AMD EPYC, Intel Xeon).", "search for the step's paths with the learned potential PET-MAD and D3(BJ), 2 runs (118 atoms): 3,306 to 5,011 s each on 16 vCPUs (AMD EPYC).", "first guesses at the step's saddles with the learned potential PET-MAD and D3(BJ), 2 runs (118 atoms): 370 to 501 s each on 16 vCPUs (AMD EPYC, Intel Xeon).", "searches for saddles and their ends with a learned potential, and not DFT, 6 runs (118 atoms): 19 to 190 s each on one shared H100.", "checks of the proposed structures with the learned potential PET-MAD and D3(BJ), 2 runs (118 atoms): 186 to 361 s each on 8 vCPUs (Intel Xeon).", "r²SCAN+rVV10 search for saddles and their ends in our DFT code, with the learned potential PET-MAD choosing the steps, 3 runs (118 atoms): 424 to 1,008 s each on 32 vCPUs (AMD EPYC, Intel Xeon).", "rev-vdW-DF2 single point of a molecule in our DFT code, with a search for lower electronic states, 3 runs (2 to 17 atoms): 12 to 34 s each on 8 vCPUs (AMD EPYC).", "optB88-vdW single point of a molecule in our DFT code, with a search for lower electronic states, 3 runs (2 to 17 atoms): 11 to 35 s each on 8 vCPUs (AMD EPYC).", "HSE06-D3(BJ) single point of a molecule in our DFT code, with a search for lower electronic states, 3 runs (2 to 17 atoms): 11 to 45 s each on 8 vCPUs (AMD EPYC).", "ωB97M-V single point of a molecule in our DFT code, with a search for lower electronic states, 3 runs (2 to 17 atoms): 30 to 99 s each on 8 vCPUs (AMD EPYC).", "rev-vdW-DF2 single point in our DFT code, with a search for lower electronic states, 3 runs (101 to 118 atoms): 30 to 110 s each on 16 vCPUs (AMD EPYC, Intel Xeon).", "optB88-vdW single point in our DFT code, with a search for lower electronic states, 3 runs (101 to 118 atoms): 28 to 93 s each on 16 vCPUs (AMD EPYC, Intel Xeon).", "HSE06-D3(BJ) single point in our DFT code, with a search for lower electronic states (101 atoms): 16 s on one H200.", "ωB97M-V single point in our DFT code, with a search for lower electronic states (101 atoms): 32 s on one H200.", "rev-vdW-DF2 single points on 4 structures in our DFT code, with a search for lower electronic states, 2 runs (118 atoms): 404 to 1,298 s each on 16 vCPUs (Intel Xeon).", "optB88-vdW single points on 4 structures in our DFT code, with a search for lower electronic states, 2 runs (118 atoms): 192 to 843 s each on 16 vCPUs (AMD EPYC, Intel Xeon).", "HSE06-D3(BJ) single points on 4 structures in our DFT code, with a search for lower electronic states, 2 runs (118 atoms): 832 to 2,199 s each on 16 vCPUs (AMD EPYC, Intel Xeon).", "ωB97M-V single points on 4 structures in our DFT code, with a search for lower electronic states, 2 runs (118 atoms): 2,685 to 6,087 s each on 16 vCPUs (Intel Xeon).", "HSE06-D3(BJ) single point in our DFT code, with a search for lower electronic states, 2 runs (118 atoms): 245 to 574 s each on 16 vCPUs (Intel Xeon).", "ωB97M-V single point in our DFT code, with a search for lower electronic states, 2 runs (118 atoms): 963 to 1,628 s each on 16 vCPUs (AMD EPYC, Intel Xeon).", "r²SCAN+rVV10 force constants by finite differences in our DFT code, 14 runs (101 to 118 atoms): 96 to 3,055 s each on 16 vCPUs (AMD EPYC, Intel Xeon).", "r²SCAN+rVV10 force constants by finite differences in our DFT code, 3 runs (2 to 17 atoms): 70 to 853 s each on 8 vCPUs (AMD EPYC, Intel Xeon)."]}